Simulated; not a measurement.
{"formula": "Au8Sb", "space_group": "I4/mmm", "property": "electric field gradients and quadrupole couplings", "method": {"name": "r²SCAN", "program": "dft", "known_error": "These runs use's own PAW data, which differ from the ground state's."}, "notes": ["The gradients are for atoms at rest. Vzz is the tensor's principal value of largest size. A coupling is the size of eQVzz/h, for the isotope's tabulated quadrupole moment Q (Stone, IAEA, INDC(NDS)-0833, 2021). A site's number counts its element's sites in the structure's order.", "Spin–orbit coupling is left out, which can move the gradients at and beside Au and Sb. In our tests it moved some heavy elements' by next to nothing, and Bi's in Bi₂Se₃ by over half."], "caution": "Some of these results are doubtful; see the notes after them.", "values": {"sites": {"Au1": {"Vzz_1e21_V_per_m2": -3.37, "asymmetry": 0.34, "Vzz_axis": "at right angles to c", "isotope": "197Au", "quadrupole_coupling_size_MHz": 44.6, "highest_NQR_line_MHz": 22.7}, "Au2": {"Vzz_1e21_V_per_m2": 3.23, "asymmetry": 0.2, "Vzz_axis": "at right angles to c (along its bonds to Au and Sb)", "isotope": "197Au", "quadrupole_coupling_size_MHz": 42.7, "highest_NQR_line_MHz": 21.5}, "Sb": {"Vzz_1e21_V_per_m2": null}}}, "structure": {"cell": {"a": 8.921, "c": 4.151}, "sites": [["Au", "8h", 0.3296, 0.3296, 0], ["Au", "8i", 0.3372, 0, 0], ["Sb", "2a", 0, 0, 0]], "relaxed_in": "r²SCAN", "starting_structure": "a calculated one from the Alexandria database"}, "ground_state": {"method": "r²SCAN", "program": "dft", "energy_above_hull_meV_per_atom": 70, "magnetic_order": "none"}, "notes_on_the_results": {"notes": ["In 10²¹ V/m², Vzz comes out as −2.17 (asymmetry 0.00) at Sb. That isn't given as a value, since it changes much with the k-points.", "At Au1, a coarser mesh of k-points changes the gradient by 8%.", "By Löwdin's projections in the DFT code, Au1's d orbitals hold 9.76 electrons, and dxy + dx²−y² − (dxz + dyz)/2 − dz² is −0.03, with z along the axis of Vzz; Au2's d orbitals hold 9.77 electrons, and dxy + dx²−y² − (dxz + dyz)/2 − dz² is +0.02, with z along the axis of Vzz. These counts move charge from anions to cations, so they compare only between sites with like neighbours, and to about 0.03 electron. A positive imbalance makes Vzz more positive, but uneven p orbitals, which aren't counted, often outweigh it.", "The gradient at Au1 and Au2 is less sure than the known error says. Those of linear gold(I) were 11 to 38% too small, and those of square-planar gold(III) up to 1.9 mm/s off, most of all where the measured one is near zero."]}, "run_times": {"this_property": ["r²SCAN single point with electric field gradients (9 atoms, 2,560 k-points): 95 s on 4 vCPUs (Intel Xeon).", "r²SCAN single point with electric field gradients on a coarser k-mesh as a check (9 atoms, 1,029 k-points): 48 s on 4 vCPUs (Intel Xeon).", "r²SCAN single point (9 atoms, 648 k-points): 31 s on 4 vCPUs (AMD EPYC).", "Together these used 12 vCPU-minutes."]}}